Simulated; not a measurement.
{"step": "Si2Cl6* → 2 SiCl3*", "covered_by": "Si*, 16 in the cell, or 13.7 a nm²", "face": "CoSi(100)", "about": "Part of a network of reactions for the thermal atomic layer deposition of CoSi on itself. The slab was cut from the crystal at rev-vdW-DF2's lattice (a = 4.419 Å), and is 7.5 Å thick, with its lowest 50% of atoms held and Co and Si outermost. In rev-vdW-DF2 it had the lowest surface energy, by only 1 to 3%, of 29 endings of 6 low-index faces that aren't polar, each in its smallest cell, at chemical potentials midway between those of the film's equilibria with its two neighbouring solids. In rev-vdW-DF2's tests of this slab with Cl, CO and an adatom, a finer k-mesh than the energies' moved an energy of adsorption by up to 0.008 eV (0.5%), a wider cell (where the site was the same) by 0.005 eV (0.3%), and more held layers by 0.01 eV (0.7%), where the percentages are of those energies' mean size. The clean slab has no moment in rev-vdW-DF2, but r²SCAN+rVV10 has a magnetic state that is 20 meV an atom lower, which isn't used.", "method": "Plane-wave PAW DFT in our DFT code. rev-vdW-DF2 made the structures and vibrations, from starts that learned potentials proposed, and r²SCAN+rVV10, optB88-vdW and RPBE are single points on those structures. optB88-vdW is close kin to rev-vdW-DF2, so their agreement shows little. RPBE has no dispersion, so it binds large fragments too weakly, to the slab and to each other. A star marks what is adsorbed. Energies are electronic, with no zero-point energy unless they say so. PET-MAD ran with D3 dispersion. The slab is Co48Si48, with its lowest 48 atoms held, in a cell of 1.17 nm² by 30 Å, with a dipole correction. Its k-mesh is 2×2 shifted for structures and 3×3 for energies, which are extrapolated from a Gaussian smearing of 0.2 eV. Each energy had a search for lower electronic states. rev-vdW-DF2's also tested for a magnet, and the other methods have spin only where it found one. In a bond or a structure the slab's atoms are marked (s) and the layer's (l), and z is from the slab's highest atom under the layer alone. Atoms count as bonded within 1.22 times the sum of their covalent radii plus 0.1 Å, and hollows of different stacking aren't told apart. Wavenumbers are with the slab held still, so by the reduced mass the stretch of a bond to one of its atoms is too low, by up to about half where that atom is much the lighter. The layer is held still too, so the stretch of a heavy atom's bond to one of its light atoms can be several times too low. The layer serves as the surface. Its atoms stay near their places in the lowest arrangement found in which all touch the slab, and none of the slab's moves by over about 1.8 Å. Each energy is taken against that layer alone. Whatever the equation names is added to the whole layer. Whether such a layer would form, or last at a process's temperature, isn't tested here. Each reactant and product is at its lowest found, in a cell of its own with the whole layer. But Si2Cl6* was sought by landing the free molecule, so a lower form may lie behind a barrier. A path may pass through such a form, and the values still count from the given one.", "the_layer_alone_in_rev-vdW-DF2": {"copies_by_their_bonds": {"Si to 1 Co and 1 Si": 6, "Si to 2 Co and 1 Si": 3, "Si to 1 Co": 2, "Si to 2 Co and 2 Si": 2, "Si to 1 Si": 2, "Si to 2 Co and 3 Si": 1}, "contacts_of_bonding_length_between_copies": {"Si–Si": 22}}, "search": "The learned potential PET-MAD began 36 scans and 80 guesses with the bonds half made, and refined the lowest. DFT tried 2 of its lowest paths, and a lower one may exist. Moves between sites are taken to be faster than the step.", "known_errors": ["Against 15 barriers of small molecules on Ru, Rh, Ir and NiAl, derived from measurements (three are those of functionals that match molecular beams, one of them RPBE), the mean absolute error was 0.41 eV (46% of the mean size) in rev-vdW-DF2, 0.50 (55%) in r²SCAN+rVV10, 0.35 (39%) in optB88-vdW and 0.16 (18%) in RPBE. On average rev-vdW-DF2 put the 7 from the gas 0.56 eV (77%) too low, the 5 splittings on the surface 0.29 eV (31%) too low and the 3 recombinations 0.28 eV (22%) too high. In rev-vdW-DF2, 29 differences between them of over 0.2 eV (0.87 on average) were 58% off, and 86% had the right sign. So rev-vdW-DF2 missed our pass mark (0.2 eV and 25%, with differences under 50% off and 85% right in sign). RPBE met it. Trends between faces are barely tested. No measured case had a halogen, a precursor or a large ligand, or was on Mo or a silicide.", "That check is of clean faces. Among spectators only two values were checked, water's binding among O on Ru and CO's barrier to burning among O on Rh (with 0.44 of a layer, against the measured 0.5), and the mean absolute error was 0.18 eV (20% of the mean size) in rev-vdW-DF2, 0.33 (37%) in r²SCAN+rVV10, 0.18 (21%) in optB88-vdW and 0.27 (30%) in RPBE. These are too few for a pass.", "A lower arrangement may exist. A fragment that is no step's reactant has seldom had such a start.", "Of 161 random states and tops on covered faces, a search twice as long from another seed found one lower by over 0.1 eV for 29 (18%), by 1.12 eV at most, and only a higher one for 25. It found one for 1 of the 2 that had none.", "In 14 random cases with no spin in the narrower cells, VASP's r²SCAN+rVV10 gave the saddles' heights over their two ends within 0.008 eV of this program's on average (1.0% of their mean size), and 0.04 eV at worst."], "outcome": "The top is a saddle that was converged on DFT's forces, with a negative curvature along its mode. DFT relaxations from its two sides gave the structures before and after it. Those could stop at 0.05 eV/Å, so either may be a shelf and no true minimum. It's the highest point of a path of several stages, not all of which DFT followed.", "top_above_the_reactants_eV": {"covered": {"rev-vdW-DF2": 0.54, "r²SCAN+rVV10": 0.82, "optB88-vdW": 0.52, "RPBE": 0.71, "range": "0.30 eV, 46% of their mean size (0.30 eV without RPBE)"}, "clean": {"rev-vdW-DF2": 0.24, "r²SCAN+rVV10": 0.35, "optB88-vdW": 0.3, "RPBE": 0.46}}, "top_above_the_free_molecule_eV": {"covered": {"rev-vdW-DF2": -0.07, "r²SCAN+rVV10": 0.2, "optB88-vdW": -0.26, "RPBE": 1.14, "range": "1.40 eV, 335% of their mean size (0.46 eV without RPBE)", "signs": "differ"}, "clean": {"rev-vdW-DF2": -1.5, "r²SCAN+rVV10": -1.51, "optB88-vdW": -1.47, "RPBE": 0.61}}, "rates": {"about": "By transition-state theory, at kT/h over the highest in free energy of the top and the two sides, with no tunnelling, diffusion or count of equivalent paths. Where two fragments meet, a constant is per site, and is to be multiplied by both coverages. The adsorbate's atoms vibrate harmonically on a rigid slab, with imaginary modes and those under 50 cm⁻¹ raised to that, which understates the entropy of what is loosely bound. They leave out the layer's own vibrations and the entropy of its arrangements. The products apart have no energy here, so no rise to them is counted.", "°C": [200, 300, 400], "forward": {"rev-vdW-DF2_zero_point_change_to_the_top_eV": -0.04, "rev-vdW-DF2_prefactor_over_the_top_at_300_°C_per_s": "2.1e+12", "log10_rate_constant_per_s": {"rev-vdW-DF2": [7.0, 7.9, 8.6], "r²SCAN+rVV10": [4.0, 5.5, 6.6], "optB88-vdW": [7.1, 8.1, 8.7], "RPBE": [5.1, 6.4, 7.3], "range": [3.1, 2.6, 2.1], "range_without_RPBE": [3.1, 2.6, 2.1]}}, "from_the_gas": {"about": "Of an ideal gas that is trapped at every collision, and then either leaves or takes this step, on 15 sites a nm².", "collisions_per_site_and_s_at_10_Pa": [4900.0, 4500.0, 4100.0], "log10_chance_per_collision": {"rev-vdW-DF2": [-4.1, -4.1, -4.0], "r²SCAN+rVV10": [-7.0, -6.5, -6.1], "optB88-vdW": [-2.1, -2.4, -2.6], "RPBE": [-17.0, -14.7, -13.1], "range": [14.9, 12.3, 10.5], "range_without_RPBE": [4.9, 4.1, 3.5]}}}, "in_rev-vdW-DF2": {"apart": {"Si2Cl6*": "no bond to the slab"}, "along_the_path": {"before": {"eV_against_the_top_on_the_structures_mesh": -0.23, "parting_Si2–Si5_Å": 2.41, "bonded": "Si to 1 Si"}, "top": {"eV_against_the_top_on_the_structures_mesh": 0.0, "parting_Si2–Si5_Å": 2.57, "bonded": "Si to 1 Si; Cl to 1 Si"}, "after": {"eV_against_the_top_on_the_structures_mesh": -0.49, "parting_Si2–Si5_Å": 4.13, "bonded": "Si to 1 Si; Cl to 1 Si"}}, "at_the_top": {"bonds_to_the_slab_Å": {"Si2–Si(l)": [2.36], "Cl8–Si(l)": [2.6]}, "own_bonds_Å": {"Cl1–Si2": 2.1, "Si2–Cl3": 2.09, "Si2–Cl4": 2.22, "Si2–Si5": 2.57, "Si5–Cl6": 2.12, "Si5–Cl7": 2.07, "Si5–Cl8": 2.27}, "bader_charge_e": -0.66, "bader_charges_e": {"Cl1": -0.7, "Si2": 1.92, "Cl3": -0.71, "Cl4": -0.71, "Si5": 1.66, "Cl6": -0.73, "Cl7": -0.71, "Cl8": -0.67}, "work_function_eV": {"the_layer_alone": 4.54, "with_it": 5.88}, "wavenumbers_cm-1": "24i 17 26 38 55 57 72 72 79 91 111 136 161 176 193 202 222 266 306 352 460 479 526 533", "structure_Å": "Cl1 0.00 0.00 6.24; Si2 0.85 1.56 5.12; Cl3 1.82 3.15 6.08; Cl4 -1.07 2.64 4.85; Si5 3.00 0.21 5.53; Cl6 3.04 -1.78 4.80; Cl7 3.47 0.05 7.54; Cl8 5.02 0.92 4.79; Si(l) 0.92 1.53 2.77; Si(l) 5.07 0.22 2.29"}}, "notes": ["Si2Cl6* is bound differently on the clean face (Cl to 1 Co (×3); Si to 1 Co), so the two faces' values are of unlike states.", "Si2Cl6* is taken as it lands from the gas, with no full bond from its Si to the slab. A form with one may be much lower, and may be the one in which it lands on another face.", "In RPBE the reactant lies above the free molecule at this structure, so barriers and rates from that state mean little there."], "doubts": ["Some of these results are doubtful; see the notes after them."], "notes_on_the_results": {"doubts": ["In rev-vdW-DF2 2 of 5 starts of Si2Cl6* on the clean face didn't stay as they were. The lowest of those became SiCl2SiCl3* + Cl*, 0.03 eV above the given state, which may be short-lived.", "Past the top one product has yet to bond to the surface. DFT didn't follow the rest of the way, so the barrier may be too low."]}, "run_times": ["a search for a fragment's layers with the learned potential PET-MAD (120 atoms): 4,148 s on 16 vCPUs (AMD EPYC).", "anneals by molecular dynamics, and relaxations with a learned potential, and not DFT (112 atoms): 157 s on one shared H100.", "relaxations with a learned potential, and not DFT (112 atoms): 2 s on one shared H100.", "rev-vdW-DF2 relaxation of a slab in our DFT code, 5 runs (112 atoms): 84 to 104 s each on 16 vCPUs (AMD EPYC).", "rev-vdW-DF2 single point on a slab in our DFT code, with a search for lower electronic states, 4 runs (112 to 120 atoms): 37 to 799 s each on 16 vCPUs (AMD EPYC, Intel Xeon).", "a search for a fragment's poses with the learned potential PET-MAD (120 atoms): 897 s on 16 vCPUs (AMD EPYC).", "a search for a step's saddles with the learned potential PET-MAD (120 atoms): 3,555 s on 16 vCPUs (Intel Xeon).", "rev-vdW-DF2 search for a saddle and its ends in our DFT code, with the learned potential PET-MAD choosing the steps (120 atoms): 1,163 s on 16 vCPUs (AMD EPYC).", "r²SCAN+rVV10 single point on a slab in our DFT code, with a search for lower electronic states, 2 runs (112 to 120 atoms): 244 to 364 s each on 16 vCPUs (Intel Xeon).", "optB88-vdW single point on a slab in our DFT code, with a search for lower electronic states, 2 runs (112 to 120 atoms): 41 to 103 s each on 16 vCPUs (AMD EPYC, Intel Xeon).", "RPBE single point on a slab in our DFT code, with a search for lower electronic states, 2 runs (112 to 120 atoms): 92 to 172 s each on 16 vCPUs (Intel Xeon).", "rev-vdW-DF2 force constants of an adsorbate by finite differences in our DFT code, 2 runs (120 atoms): 467 to 1,176 s each on 16 vCPUs (AMD EPYC, Intel Xeon)."]}